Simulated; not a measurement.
{"formula": "Rb2CdO2", "space_group": "Pbcn", "property": "electronic permittivity and Born charges", "method": {"name": "HSE06 perturbation theory, with the ions held, on the structure from r²SCAN", "program": "dft", "known_error": "In our tests of HSE06 on 19 crystals without moments, the electronic permittivity was typically 2% from the measured one, and at worst 35% too low."}, "notes": ["The indices and the reflectance, at normal incidence, hold well below the gap and above the vibrations, and the polarisability is by Clausius and Mossotti's relation. A single permittivity is a mean over directions, and the single index and the reflectance follow from the mean electronic permittivity. The principal indices are listed lowest first, and the birefringence is their spread.", "Tensors have x along a and y in the plane of a and b, and a Born tensor is that of the atom at its site's listed position, with a row for each direction of the field.", "The structure's stability wasn't tested in HSE06.", "The remaining notes are on the crystal's structure and ground state.", "The gap of an oxide of Zn, Cd, In or tetravalent Sn in r²SCAN is often half the real one."], "caution": "The crystal's structure or ground state is in some doubt; see the notes after the results.", "values": {"electronic_permittivity": 3.23, "refractive_index": 1.8, "principal_refractive_indices": [1.732, 1.766, 1.89], "birefringence": 0.158, "reflectance_below_the_gap": 0.081, "electronic_polarisability_Å3_per_formula_unit": 10.8, "electronic_permittivity_tensor": [[3.0, 0, 0], [0, 3.12, 0], [0, 0, 3.57]], "born_charges_e": [{"site": "Rb", "mean": 1.2, "tensor": [[1.3, -0.06, -0.07], [-0.12, 1.23, 0.12], [-0.01, 0.1, 1.08]]}, {"site": "Cd", "mean": 1.82, "tensor": [[1.29, 0, -0.13], [0, 1.56, 0], [-0.05, 0, 2.61]]}, {"site": "O", "mean": -2.11, "tensor": [[-1.95, 0.33, 0.02], [0.36, -2.01, -0.14], [-0.04, 0.07, -2.38]]}]}, "structure": {"cell": {"a": 10.598, "b": 6.373, "c": 6.272}, "sites": [["Rb", "8d", 0.1556, 0.1103, 0.0991], ["Cd", "4c", 0, 0.5356, 0.25], ["O", "8d", 0.0959, 0.3112, 0.4825]], "relaxed_in": "r²SCAN", "starting_structure": "a calculated one from the Materials Project"}, "ground_state": {"method": "r²SCAN", "program": "dft", "energy_above_hull_meV_per_atom": 0, "magnetic_order": "none"}, "notes_on_the_results": {"notes": ["The remaining notes are on the crystal's structure and ground state.", "Learned potentials relaxed some other structures of this formula and put them higher, and DFT didn't calculate them, so one may still be lower."]}, "run_times": {"this_property": ["HSE06 single point (20 atoms, 18 k-points): 22 s on 16 vCPUs (AMD EPYC).", "HSE06 DFPT permittivity and Born charges with their ground state (20 atoms, 18 k-points, further k-points of its own for the field's response): 71 s on 32 vCPUs (AMD EPYC).", "Together these used 44 vCPU-minutes."]}}